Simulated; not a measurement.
{"formula": "Sb2S3", "space_group": "Pnma", "property": "a dopant's or impurity's charge states, levels and formation energy", "of": {"defect": "Co on Sb's site", "site": ["Sb", "4c", 0.3524, 0.25, 0.9652]}, "series": ["Guests on Sb's site in Sb2S3 (Pnma)", "Co on Sb's site in different crystals"], "results": {"r²SCAN+rVV10": {"method": {"name": "r²SCAN+rVV10 supercell at one k-point, searched from several starting structures in PBEsol, corrected for its size, and set against HSE06's band edges", "program": "VASP 6.6.1 for the supercells and the alignment of the band edges, and our DFT code for the host's permittivities, gap in HSE06 and competing phases, with our own scripts for the search, the relaxations and the size correction", "known_error": "As it's run here, against 45 measured levels of 3d metals on a site (19 in Si or Ge), this method was 0.21 eV off on average, or 17% of the gap (101% at worst), and mostly too high, where guessing mid-gap is 24% off. Any that it didn't find in the gap (8) count as at its edge. That missed our pass mark, since it often mistook the change from one guest to another. As it's run here, 30 levels of 3d metals were 0.19 eV from measured ones on average, or 22% of their mean depth, and mostly too high. Any that it didn't find in the gap (1) count as at its edge. The tests of the method as it's run here weren't blind: the calculation, and our rules for which values count, were refined after results on those cases had been seen, though nothing was fitted to them. With earlier builds and no larger supercell, a blind test passed our mark on 28 levels of Ti to Cu, nearly all in tetrahedral semiconductors, whose depths were 0.18 eV from measured ones on average (21% of the mean depth), though both in gaps of over 3.5 eV were 0.8 eV too high. Formation energies were checked only for 8 interstitial 3d metals in Si, and were 0.43 eV (16%) from measured ones on average, and mostly too low.", "formation_energies": "They are VASP's, and aren't shifted to our DFT code's, since no repeat in that code gave one. Only one of the host's elements is set by our DFT code's formation energy of the host. VASP's PAW files here are lighter, and on 247 binary compounds such files' formation energies differed from our DFT code's by 2% on average, but by up to 0.6 eV an ion in oxides."}, "values": {"stable_charges": null, "transition_levels": null, "formation_energy_with_fermi_level_at_valence_band_top_eV": null, "formation_energy_with_fermi_level_in_mid_gap_eV": null}}, "HSE06": {"method": {"name": "HSE06 supercell at one k-point, with the atoms relaxed from where r²SCAN+rVV10 left them after a search in PBEsol, and also from where the other hybrid did, and corrected for its size", "program": "Our DFT code, after the semilocal runs in VASP 6.6.1, with our own scripts for the search, the relaxations and the size correction", "known_error": "As it's run here, against 45 measured levels of 3d metals on a site (19 in Si or Ge), this method was 0.18 eV off on average, or 16% of the gap (101% at worst), where guessing mid-gap is 24% off. Any that it didn't find in the gap (7) count as at its edge. That missed our pass mark, since it often mistook the change from one guest to another. As it's run here, 30 levels of 3d metals were 0.18 eV from measured ones on average, or 21% of their mean depth. Any that it didn't find in the gap (5) count as at its edge. The tests of the method as it's run here weren't blind: the calculation, and our rules for which values count, were refined after results on those cases had been seen, though nothing was fitted to them."}, "values": {"stable_charges": null, "transition_levels": null}}, "DD-RSH-CAM": {"method": {"name": "DD-RSH-CAM supercell at one k-point, with the atoms relaxed from where r²SCAN+rVV10 left them after a search in PBEsol, and corrected for its size", "program": "Our DFT code, after the semilocal runs in VASP 6.6.1, with our own scripts for the search, the relaxations and the size correction", "known_error": "As it's run here, against 42 measured levels of 3d metals on a site (19 in Si or Ge), this method was 0.23 eV off on average, or 19% of the gap (89% at worst), where guessing mid-gap is 24% off. Any that it didn't find in the gap (7) count as at its edge. That missed our pass mark, since it often mistook the change from one guest to another. It gave no value for 3 more. As it's run here, 27 levels of 3d metals were 0.44 eV from measured ones on average, or 51% of their mean depth. We count that as a miss. Any that it didn't find in the gap (7) count as at its edge. It gave no value for 3 more, which may be the harder ones. The tests of the method as it's run here weren't blind: the calculation, and our rules for which values count, were refined after results on those cases had been seen, though nothing was fitted to them."}, "values": {"stable_charges": null, "transition_levels": null}}}, "explaining_quantities": {"about": "These are for the first supercell, and the charges that came out stable, except those whose energy is only an estimate. Each functional relaxes from the last one's structure, and stops once it's predicted to gain under 8 meV more (16 in r²SCAN, after its first step), so distances may be a few hundredths of an Å off its own minimum, or still the last one's. One k-point can split bonds that should be equal, by as much as 6% for a soft centre in a narrow gap, and so a splitting of that size doesn't show a real distortion. A guest's move off its site may be false too. Orbitals are Kohn–Sham ones at the supercell's one k-point, which misses the band edges, and count from that functional's own valence-band top with no correction for the cell's charge, so they aren't transition levels. The nearest atoms needn't all be bonded.", "host_band_edges_on_r²SCAN+rVV10's_structure_with_the_mean_potentials_aligned": {"r²SCAN+rVV10": {"valence_band_top_eV": 0.0, "conduction_band_bottom_eV": 1.45}, "HSE06": {"valence_band_top_eV": -0.23, "conduction_band_bottom_eV": 1.6}}, "r²SCAN+rVV10": {"moments_and_shares": "within VASP's atomic spheres", "nearest_atoms_of_the_replaced_atom_Å": {"S": [2.47, 2.68, 2.68, 2.84, 2.84]}, "by_charge": {"+5": {"is_settled": false, "nearest_atoms_Å": {"S": [2.17, 2.17, 2.2, 2.24, 2.28]}, "guest_off_its_site_Å": 0.73, "the_cell's_moment_μB": 1, "moment_on_the_guest_μB": 0.65, "highest_filled_orbital": {"eV": -0.1, "percent_on_the_guest": 5}, "lowest_empty_orbital": {"percent_on_the_guest": 47}}, "0": {"is_settled": false, "nearest_atoms_Å": {"S": [2.17, 2.29, 2.3, 2.31, 2.31]}, "guest_off_its_site_Å": 0.46, "largest_move_of_a_host_atom_Å": 0.47, "the_cell's_moment_μB": 0, "highest_filled_orbital": {"eV": -0.08, "percent_on_the_guest": 22}, "lowest_empty_orbital": {"eV": 1.01, "percent_on_the_guest": 64}}, "-1": {"is_settled": false, "nearest_atoms_Å": {"S": [2.32, 2.44, 2.49, 2.49, 2.58]}, "guest_off_its_site_Å": 0.48, "largest_move_of_a_host_atom_Å": 0.32, "the_cell's_moment_μB": 3, "moment_on_the_guest_μB": 2.45, "highest_filled_orbital": {"eV": 0.08, "percent_on_the_guest": 42}, "lowest_empty_orbital": {"eV": 1.35, "percent_on_the_guest": 90}}, "-4": {"is_settled": false, "nearest_atoms_Å": {"S": [2.37, 2.38, 2.39, 2.44, 2.57, 2.93]}, "guest_off_its_site_Å": 0.39, "largest_move_of_a_host_atom_Å": 1.29, "the_cell's_moment_μB": 2, "moment_on_the_guest_μB": 1.82, "highest_filled_orbital": {"eV": 1.25, "percent_on_the_guest": 88}, "lowest_empty_orbital": {"eV": 1.75, "percent_on_the_guest": 2}}}}, "HSE06": {"moments_and_shares": "Hirshfeld's and Voronoi's, in our DFT code", "nearest_atoms_of_the_replaced_atom_Å": {"S": [2.44, 2.67, 2.67, 2.82, 2.83]}, "by_charge": {"+5": {"is_settled": false, "nearest_atoms_Å": {"S": [2.25, 2.3, 2.32, 2.35, 2.37]}, "guest_off_its_site_Å": 0.78, "largest_move_of_a_host_atom_Å": 1.77, "the_cell's_moment_μB": 1, "moment_on_the_guest_μB": 2.22, "highest_filled_orbital": {"eV": -0.13, "percent_on_the_guest": 2}, "lowest_empty_orbital": {"eV": 0.51, "percent_on_the_guest": 3}}, "-1": {"is_settled": false, "nearest_atoms_Å": {"S": [2.35, 2.46, 2.5, 2.51, 2.58]}, "guest_off_its_site_Å": 0.45, "largest_move_of_a_host_atom_Å": 0.35, "the_cell's_moment_μB": 3, "moment_on_the_guest_μB": 2.61, "highest_filled_orbital": {"eV": -0.12, "percent_on_the_guest": 3}, "lowest_empty_orbital": {"eV": 2.2, "percent_on_the_guest": 1}}, "-3": {"is_settled": false, "nearest_atoms_Å": {"S": [2.36, 2.44, 2.54, 2.55, 2.58, 2.67]}, "guest_off_its_site_Å": 0.24, "largest_move_of_a_host_atom_Å": 1.37, "the_cell's_moment_μB": 3, "moment_on_the_guest_μB": 2.57, "highest_filled_orbital": {"percent_on_the_guest": 1}, "lowest_empty_orbital": {"eV": 2.16, "percent_on_the_guest": 0}}, "-4": {"is_settled": false, "nearest_atoms_Å": {"S": [2.38, 2.42, 2.44, 2.46, 2.74]}, "guest_off_its_site_Å": 0.39, "largest_move_of_a_host_atom_Å": 1.24, "the_cell's_moment_μB": 2, "moment_on_the_guest_μB": 1.87, "highest_filled_orbital": {"eV": 0.83, "percent_on_the_guest": 66}, "lowest_empty_orbital": {"eV": 2.16, "percent_on_the_guest": 0}}}}}, "structure": {"host": {"relaxed_in": "r²SCAN+rVV10", "relaxed_by": "our DFT code", "cell": {"a": 11.467, "b": 3.841, "c": 11.223}, "sites": [["Sb", "4c", 0.029, 0.25, 0.1735], ["Sb", "4c", 0.3524, 0.25, 0.9652], ["S", "4c", 0.0497, 0.25, 0.6223], ["S", "4c", 0.2047, 0.25, 0.3092], ["S", "4c", 0.3759, 0.25, 0.561]], "starting_structure": "a calculated one from the Materials Project"}, "defect_in_r²SCAN+rVV10": {"supercell_vectors_Å": [[0.0, 0.0, -11.223], [0.0, -11.467, 0.0], [-11.522, 0.0, 0.0]], "the_16_nearest_atoms_from_the_guest_by_charge_Å": {"+5, not settled": [["S", -0.32, 1.83, -1.12], ["S", -1.93, -0.94, -0.3], ["S", 1.43, 0.84, 1.44], ["S", 1.17, -0.84, -1.72], ["S", -1.85, 0.44, 1.27], ["S", 1.19, -2.77, 0.84], ["Sb", 3.17, -0.33, -0.23], ["S", -2.32, -2.75, 0.52], ["Sb", 1.69, 3.2, 0.47], ["Sb", -2.13, 3.08, 0.3], ["Sb", 1.35, 1.11, -3.42], ["S", 3.36, 1.95, -1.22], ["Sb", -0.4, 1.71, 3.79], ["S", -0.74, -1.9, 3.68], ["S", -0.5, 3.67, 2.21], ["Sb", -0.56, -3.91, 2.25]], "0, not settled": [["S", 0.0, 1.96, -0.94], ["S", 1.59, -0.88, -1.4], ["S", -1.6, -0.88, -1.39], ["S", 1.63, 0.63, 1.51], ["S", -1.61, 0.63, 1.52], ["Sb", -1.87, 3.01, 0.74], ["Sb", 1.88, 3.02, 0.72], ["Sb", 3.69, -0.44, 0.12], ["Sb", -3.69, -0.45, 0.13], ["S", 1.9, -3.02, 1.18], ["S", -1.96, -3.04, 1.19], ["Sb", 1.89, 0.97, -3.17], ["Sb", -1.92, 0.96, -3.17], ["S", -3.86, 1.82, -0.87], ["S", 3.87, 1.82, -0.89], ["S", 0.01, 3.61, 2.56]], "-1, not settled": [["S", -0.07, 2.12, -0.95], ["S", 1.69, -1.02, -1.43], ["S", -1.79, -1.02, -1.39], ["S", 1.68, 0.64, 1.73], ["S", -1.8, 0.68, 1.72], ["Sb", 1.8, 2.95, 0.8], ["Sb", -1.91, 2.97, 0.79], ["Sb", 1.84, 0.89, -3.07], ["Sb", 3.66, -0.45, 0.18], ["S", 1.83, -3.01, 1.27], ["Sb", -1.99, 0.88, -3.05], ["Sb", -3.74, -0.43, 0.21], ["S", -2.04, -3.03, 1.28], ["S", 3.79, 1.81, -0.83], ["S", -0.08, -0.16, -4.36], ["S", -3.92, 1.81, -0.82]], "-4, not settled": [["S", 0.78, -2.13, 0.67], ["S", -1.85, -0.7, -1.31], ["S", -0.19, 2.25, -0.79], ["S", 1.7, -0.64, -1.63], ["S", 1.58, 0.97, 1.77], ["S", -2.02, 0.96, 1.89], ["Sb", 3.46, -0.18, 0.12], ["Sb", 1.69, 3.24, 0.82], ["Sb", -3.78, -0.18, 0.28], ["Sb", -2.1, 1.23, -2.92], ["Sb", 1.78, 1.33, -3.12], ["Sb", -2.01, 3.2, 0.79], ["S", -2.52, -2.71, 1.33], ["S", -0.19, 0.23, -4.3], ["S", 3.68, 2.13, -0.79], ["Sb", 0.32, -3.71, 2.44]]}}}, "notes": {"on all the methods": ["Charges from +5 to −4 were calculated, in a supercell of 60 atoms whose images lie 11.2 Å apart. There, at one mean-value k-point, away from Γ, VASP relaxed 160 defect structures with PBEsol, and then, with r²SCAN+rVV10, the best at each charge that the defect held. A relaxation stops, often at its first step in the second functional, once it is predicted to gain under 4 meV more in the first or 8 meV in the second (16 after its first step), and that gain is counted. One that runs out of steps may have up to 50 meV left. The size correction (after Kumagai and Oba) uses a static permittivity of 11 to 126 by axis. Each of two sites of Sb had its own search through the charges. The numbers here are for the site Sb2, on which the defect costs least in PBEsol at a charge of 0.", "An electron that might trap itself beside it wasn't sought.", "An element's sites are numbered in the order in which the structure lists them.", "Every value leaves out spin–orbit coupling, which in r²SCAN+rVV10 narrows the host's gap by 0.06 eV (4%).", "The host was relaxed with its symmetry kept. On a coarser k-mesh that both codes took, VASP's gap with the supercell's PAW files differs from our DFT code's in HSE06 by −0.042 eV (−2.3%), and in DD-RSH-CAM by −0.082 eV (−4.5%). The conduction-band bottom is set by our DFT code's gap, so depths below it from VASP's cells would change by as much against VASP's own.", "DD-RSH-CAM's share of exact exchange comes from the electronic permittivity in r²SCAN, and wasn't made self-consistent. Fitted to the screening in the random-phase approximation on r²SCAN's bands, its inverse range is 1.24 Å⁻¹.", "The search can miss a lower structure. In the quickest 59 settled defects of a random sample, twelve further random starting structures at each charge that they held lowered the least energy at some Fermi level by over 0.1 eV in 8, in r²SCAN's first supercell, and by up to 1.3 eV (26% of that gap). This record's search had no such random structures.", "These energies are the first supercell's alone, at one k-point. ", "To scale any error here, 0.1 eV is 5.5% of this crystal's gap in HSE06. The tests and other runs of ours that the methods' notes cite mostly used earlier builds of the programs."], "on r²SCAN+rVV10": ["At a charge of +4 and −3, HSE06's search found another spin lower, by up to 0.56 eV. That may not have been run or counted in r²SCAN, so its energy there may be too high, and a level wrong or missing.", "The band edges are HSE06's, by our DFT code, 1.8 eV apart, with the top placed by VASP. Aligned by the mean electrostatic potential, HSE06's valence-band top lies 0.23 eV below r²SCAN+rVV10's, and its conduction-band bottom 0.15 eV above r²SCAN+rVV10's, whose gap is 1.45 eV with the supercell's settings. Unless it is said below, a deep level stays put while those edges move, so its depth changes by that edge's shift.", "The defect's levels aren't settled, since at a charge of +4 a rearrangement reached the far half of the cell. Started from the same rearrangement, the perfect supercell gains nothing that matters in PBEsol, so the rearrangement is the defect's own, and reaches too far for this cell.", "The study goes on without counting those runs of the defect, so none of the numbers below is settled. As the Fermi level rises through the gap, the defect's charge goes from +5 to 0, then −1, then −4. (+5/0) lies 0.30 eV above the valence-band top and 1.53 eV below the conduction-band bottom. It takes more than one electron at once (negative U), and there the charge −2 lies 0.12 eV higher and −3 lies 0.17 eV higher.", "At a charge of 0, it has 5 S at 2.17 to 2.31 Å, where Sb had 5 S at 2.47 to 2.84 Å, and lies 0.5 Å off the site. At a charge of −1, with three unpaired electrons and 89% of the atoms' spin on one Co, it has 5 S at 2.32 to 2.58 Å, where Sb had 5 S at 2.47 to 2.84 Å, and lies 0.5 Å off the site. At a charge of −4, with two unpaired electrons and 93% of the atoms' spin on one Co, it has 6 S at 2.37 to 2.93 Å, where Sb had 5 S at 2.47 to 2.84 Å, and lies 0.4 Å off the site, and one S atom has moved 1.3 Å towards the defect's site. At a charge of +5, with one unpaired electron and 69% of the atoms' spin on one Co, it has 5 S at 2.17 to 2.28 Å, where Sb had 5 S at 2.47 to 2.84 Å, and lies 0.7 Å off the site, and one S atom has moved 1.8 Å towards the defect's site, and two S have formed a bond of 2.02 Å.", "Formation energy, not settled: 1.12 eV with the Fermi level in mid-gap (−0.11 eV at the valence-band top and −0.91 eV at the conduction-band bottom), under the conditions of growth that favour the defect most, with chemical potentials, counted from the elements at 0 K, of −0.90 eV for Co and −0.30 eV for Sb, in equilibrium with solid CoS₂ from the Materials Project and solid Co₃S₄ from the Materials Project. Where the energy is below zero, the defect would form until it had moved the Fermi level.", "At a charge of −4 the defect can capture a hole from the valence-band top, which frees 1.28 eV. Its luminescence isn't settled, since its levels aren't, so these numbers are only for information. The atoms then move, by 4.8 amu^½ Å in mass-weighted distance, and give 0.21 eV to phonons, so the emission peaks at 1.07 eV. Of that relaxation, 0.04 eV is the correction for the cell's size, mostly for the ions' polarisation beyond it. The motion and its forces are only those within the cell. By the forces that set off that motion, the phonons' mean energy is 26 meV, and so the Huang–Rhys factor is 8.1. That makes the band 0.17 eV wide at half its height in the cold, and 0.26 eV at 300 K. The two states' parabolas cross 1.4 eV up, which is the classical barrier to capture without light. Any error in HSE06's gap passes into these energies. This capture is at the level (−3/−4), 1.28 eV above the valence-band top and 0.54 eV below the conduction-band bottom. That isn't among the levels above, since the state at a charge of −3 misses being stable by 0.17 eV where it comes nearest. In that state, with one unpaired electron and 86% of the atoms' spin on one Co, it has 6 S at 2.26 to 2.67 Å, where Sb had 5 S at 2.47 to 2.84 Å, and lies 0.4 Å off the site, and one S atom has moved 1.3 Å towards the defect's site.", "At a charge of +4 at least one starting structure didn't settle, or moved atoms too far out for this cell, and is left out. Where Co has a partly filled d or f shell, its levels are less sure, since r²SCAN misplaces such a shell. At a charge of +5 the correction for the cell's size is −1.0 eV. It takes the charge as a point, and hasn't been tested here at so high a charge, so what rests on that state is less sure than usual. The search stops at a charge of +5, though the defect may have more electrons to lose. So a level may be missing, and the formation energy too high where the Fermi level is low. Runs beyond it were made, but some didn't settle or moved atoms too far out for this cell. The search stops at a charge of −4, though the defect may have room for more electrons. So a level may be missing, and the formation energy too high where the Fermi level is high.", "The levels on the other site are only for information, and are from r²SCAN+rVV10's energies, counted from HSE06's valence-band top. On Sb1 it costs 0.11 eV more in mid-gap, and has (+5/+2) at 0.28 eV; (+2/−1) at 0.49 eV; (−1/−3) at 1.38 eV.", "These further numbers aren't settled. Another state at a charge of +4 isn't counted, since a rearrangement reached the far half of the cell. If it is counted, then by r²SCAN+rVV10's own states, at +5, +4, +3, +2, +1, 0, −1, −2, −3 and −4, (+5/+4) lies 0.22 eV above the valence-band top, and (+4/0) lies 0.32 eV above the valence-band top. A carrier in a wide orbital is counted from its band edge there, and moves with it from r²SCAN to HSE06. The energy of so spread a hole depends on the cell. At its one k-point, the perfect crystal's highest filled level lies 0.17 eV below the valence-band top.", "The chemical potentials rest on energies at 0 K in r²SCAN+rVV10, by our DFT code, of the elements, the host and any competing phases, each relaxed within its symmetry and searched for lower magnetic states in small cells. Those phases were picked from lists of known and predicted crystals by earlier calculations and learned potentials' estimates, so one may have been missed. Unmeasured cells that seem to be only the host with a little of the guest weren't counted.", "Only the nearest neighbours are listed, so longer bonds may be left out."], "on HSE06": ["The defect's levels aren't settled, since at a charge of +4 a rearrangement reached the far half of the cell. Started from the same rearrangement, the perfect supercell gains nothing that matters in PBEsol, so the rearrangement is the defect's own, and reaches too far for this cell. The study goes on without counting those runs of the defect, so none of the numbers below is settled.", "Our DFT code then relaxed the perfect cell and 20 of the defect's structures in HSE06, on the same lattice but without dispersion forces. The perfect cell's atoms moved by up to 0.03 Å, which gained 0.14 eV, and the defect's structures were given the same moves beforehand. The valence-band top and the gap of 1.84 eV are HSE06's by our DFT code for the crystal's own cell, whose atoms were relaxed likewise, but on a k-mesh and with its symmetry kept. That widened the gap by 0.01 eV.", "At each structure's end our DFT code searched for a lower electronic state, with the net spin free. The atoms were held in that search, so it can miss a state that is lower only once they have moved. At a charge of +4 the state that counts is that search's, with two unpaired electrons, and lies 0.38 eV below the state with no net spin from which the search began, which is part of its gain on relaxing. At a charge of −3 the state that counts is that search's, with three unpaired electrons, and lies 0.56 eV below the state with one unpaired electron from which the search began, which is part of its gain on relaxing.", "At a charge of +2 the defect was also relaxed from the structure and spin that it has in DD-RSH-CAM, which gave no clearly lower state that it holds tightly. At a charge of +1 the defect was also relaxed from the structure and spin that it has in DD-RSH-CAM, which gave the state that counts, whose gain on relaxing is from there.", "As the Fermi level rises through the gap, the defect's charge goes from +5 to −1, then −3, then −4. (+5/−1) isn't settled: at a charge of +3, a further electron may well be held like the one before it, but this method can't show by how much. The charge of +5 may not be stable at all, since the state at a charge of 0 may lie lower. It takes more than one electron at once (negative U), and there the charge −2 lies 0.38 eV higher. (−3/−4) lies 1.80 eV above the valence-band top and 0.03 eV below the conduction-band bottom.", "At a charge of −1, with three unpaired electrons and 87% of the atoms' spin on one Co, it has 5 S at 2.35 to 2.58 Å, where Sb had 5 S at 2.43 to 2.83 Å, and lies 0.4 Å off the site. At a charge of −3, with three unpaired electrons and 86% of the atoms' spin on one Co, it has 6 S at 2.36 to 2.67 Å, where Sb had 5 S at 2.43 to 2.83 Å, and one S atom has moved 1.4 Å towards the defect's site. At a charge of −4, with two unpaired electrons and 92% of the atoms' spin on one Co, it has 6 S at 2.38 to 2.99 Å, where Sb had 5 S at 2.43 to 2.83 Å, and lies 0.4 Å off the site, and one S atom has moved 1.2 Å towards the defect's site. At a charge of +5, with one unpaired electron and 62% of the atoms' spin on one Co, it has 5 S at 2.25 to 2.37 Å, where Sb had 5 S at 2.43 to 2.83 Å, and lies 0.8 Å off the site, and one S atom has moved 1.8 Å towards the defect's site, and two S have formed a bond of 1.99 Å.", "In HSE06 some of the charge is in a band at a charge of +3, so that state is left out.", "The defect's own relaxation in HSE06 gained 0.41 eV at +5, 0.56 eV at +4, 0.09 eV at +2, 0.05 eV at +1, 0.08 eV at 0, 0.04 eV at −1, 0.10 eV at −2, 0.66 eV at −3 and 0.13 eV at −4. At a charge of +5 a carrier has a wide orbital, which in so small a cell gains up to 0.09 eV too much by exchange with itself, so it may be bound that much less.", "At a charge of −3 the defect can capture a hole from the valence-band top, which frees 1.11 eV. Its luminescence isn't settled, since its levels aren't, so these numbers are only for information. The atoms then move, by 15.5 amu^½ Å in mass-weighted distance, and give 0.62 eV to phonons, so the emission peaks at 0.49 eV. By the forces that set off that motion, the phonons' mean energy is 13 meV, and so the Huang–Rhys factor is 48. That makes the band 0.21 eV wide at half its height in the cold, and 0.43 eV at 300 K. The two states' parabolas cross 0.10 eV up, which is the classical barrier to capture without light. Any error in HSE06's gap passes into these energies. This capture is at the level (−2/−3), 1.11 eV above the valence-band top and 0.72 eV below the conduction-band bottom. That isn't among the levels above, since the state at a charge of −2 misses being stable by 0.38 eV where it comes nearest. In that state, with two unpaired electrons and 92% of the atoms' spin on one Co, it has 5 S at 2.42 to 2.60 Å, where Sb had 5 S at 2.43 to 2.83 Å, and lies 0.4 Å off the site.", "At a charge of +4 at least one starting structure didn't settle, or moved atoms too far out for this cell, and is left out. Where Co has a partly filled d or f shell, its levels are less sure, since its starting structures and spins come from semilocal functionals, and a hybrid too can misplace such a shell. That near the conduction-band bottom, and at so high a charge, (−3/−4) may not lie in the gap at all, given the error of the correction for the cell's size. At a charge of +5 the correction for the cell's size is −0.2 eV. It takes the charge as a point, and hasn't been tested here at so high a charge, so what rests on that state is less sure than usual. The search stops at a charge of +5, though the defect may have more electrons to lose. So a level may be missing where the Fermi level is low. Runs beyond it were made, but some didn't settle or moved atoms too far out for this cell. The search stops at a charge of −4, though the defect may have room for more electrons. So a level may be missing where the Fermi level is high.", "The levels on the other site are only for information, and are from r²SCAN+rVV10's energies, counted from HSE06's valence-band top. On Sb1 it costs 0.11 eV more in mid-gap, and has (+5/+2) at 0.28 eV; (+2/−1) at 0.49 eV; (−1/−3) at 1.38 eV.", "These further numbers aren't settled. Another state at a charge of 0 isn't counted, since a carrier has a wide orbital, which in so small a cell gains too much by exchange with itself. Another state at a charge of +4 isn't counted, since a rearrangement reached the far half of the cell before the hybrid's own relaxation. A state at a charge of +3 isn't counted, since some of the charge is in a band. If they are counted, then by HSE06's own states, at +5, +4, +3, +2, +1, 0, −1, −2, −3 and −4, the metastable (0/−1) lies 0.00 eV above the valence-band top, (+5/+4) lies 0.12 eV above the valence-band top, (+4/−1) lies 0.28 eV above the valence-band top and the metastable (+4/+3) lies 0.42 eV above the valence-band top. The energy of so spread a hole depends on the cell. At its one k-point, the perfect crystal's highest filled level lies 0.21 eV below the valence-band top, and the hole gains up to 0.09 eV by exchange with itself.", "Only the nearest neighbours are listed, so longer bonds may be left out."], "on DD-RSH-CAM": ["The defect's levels aren't settled, since at a charge of +4 a rearrangement reached the far half of the cell. Started from the same rearrangement, the perfect supercell gains nothing that matters in PBEsol, so the rearrangement is the defect's own, and reaches too far for this cell. The study goes on without counting those runs of the defect, so none of the numbers below is settled.", "Our DFT code then relaxed the perfect cell and 18 of the defect's structures in DD-RSH-CAM, on the same lattice but without dispersion forces. The perfect cell's atoms moved by up to 0.03 Å, which gained 0.10 eV, and the defect's structures were given the same moves beforehand. The valence-band top and the gap of 1.81 eV are DD-RSH-CAM's by our DFT code for the crystal's own cell, whose atoms were relaxed likewise, but on a k-mesh and with its symmetry kept. That widened the gap by 0.01 eV. DD-RSH-CAM's share of exact exchange falls from 100% at short range to 9% at long range, which is the inverse of the crystal's electronic permittivity, and is half way between at 0.4 Å.", "At each structure's end our DFT code searched for a lower electronic state, with the net spin free. The atoms were held in that search, so it can miss a state that is lower only once they have moved. At a charge of +2 the state that counts is that search's, with two unpaired electrons, and lies 1.88 eV below the state with no net spin from which the search began, which is part of its gain on relaxing. At a charge of +1 the state that counts is that search's, with three unpaired electrons, and lies 1.34 eV below the state with one unpaired electron from which the search began, which is part of its gain on relaxing. At a charge of 0 the state that counts is that search's, with two unpaired electrons, and lies 2.15 eV below the state with no net spin from which the search began, which is part of its gain on relaxing. At a charge of −2 it found a state 0.63 eV lower, with a net moment of 2.0 μB, which isn't counted, since a carrier is in a band or a wide orbital there, which gains too much by exchange with itself in so small a cell. At a charge of −3 the state that counts is that search's, with three unpaired electrons, and lies 1.34 eV below the state with one unpaired electron from which the search began, which is part of its gain on relaxing. At a charge of −4 it found a state 0.67 eV lower, with a net moment of 2.0 μB, which isn't counted, since a carrier is in a band or a wide orbital there, which gains too much by exchange with itself in so small a cell.", "Its levels in DD-RSH-CAM aren't settled, since not every run finished soundly.", "That puts (+5/0) 1.53 eV, (0/−1) 1.19 eV and (−1/−4) 0.37 eV below HSE06's conduction-band bottom.", "These further numbers aren't settled. A state at a charge of +5 isn't counted, since some of the charge is in a band. A state at a charge of +4 isn't counted, since a rearrangement reached the far half of the cell before the hybrid's own relaxation. A state at a charge of +4 isn't counted, since our DFT code's search led to an electronic state 1.97 eV lower, for which there is no sound result. If they are counted, then by DD-RSH-CAM's own states, at +5, +4, +3, +2, +1, 0, −1, −2, −3 and −4, (+5/−1) lies 0.29 eV above the valence-band top, (−1/−3) lies 0.33 eV below the conduction-band bottom, the uncounted state at a charge of +4 misses being stable by 1.87 eV and the uncounted state at a charge of +4 misses being stable by 2.79 eV. The energy of so spread a hole depends on the cell. At its one k-point, the perfect crystal's highest filled level lies 0.22 eV below the valence-band top, and the hole gains up to 0.15 eV by exchange with itself."]}, "run_times": ["HSE06 single point, with a search for lower states, in our DFT code, 2 runs (60 atoms): 202 to 2,297 s each on 8 vCPUs (AMD EPYC).", "HSE06 relaxation, with a search for lower states, in our DFT code, 22 runs (60 atoms): 237 to 7,368 s each on 8 vCPUs (AMD EPYC, Intel Xeon).", "HSE06 band edges of the host in our DFT code, 2 runs (20 atoms): 37 to 92 s each on 16 vCPUs (AMD EPYC, Intel Xeon).", "HSE06 relaxation of the host's own cell in our DFT code (20 atoms): 162 s on 8 vCPUs (Intel Xeon).", "DD-RSH-CAM single point, with a search for lower states, in our DFT code (60 atoms): 705 s on 8 vCPUs (Intel Xeon).", "DD-RSH-CAM relaxation, with a search for lower states, in our DFT code, 20 runs (60 atoms): 328 to 28,499 s each on 8 vCPUs (AMD EPYC, Intel Xeon).", "DD-RSH-CAM band edges of the host in our DFT code, 2 runs (20 atoms): 164 to 165 s each on 16 vCPUs (Intel Xeon).", "DD-RSH-CAM relaxation of the host's own cell in our DFT code (20 atoms): 129 s on 8 vCPUs (AMD EPYC)."]}